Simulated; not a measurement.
{"formula": "Sc4Pt2Zn5", "space_group": "P2/m", "property": "relaxed structure and formation energy", "method": {"name": "r²SCAN", "program": "dft", "known_error": "On alloys and other crystals with few anions or none in our tests, it missed measured formation enthalpies by 0.05 eV per atom and volumes by 1.5% on average. Its competing phases and elements may have used any of our builds. Put on one zero, their energies agreed within 0.13 meV per atom in nine of ten, but about one magnetic run in fifty ended in another state."}, "notes": ["The values with spin–orbit coupling rest on a further run, with no atom moved. All the others leave it out.", "The hull is built from a list of measured and predicted phases of these elements, in the same method. Most of those were relaxed by a learned potential and then loosely by DFT, which in a few left the potential's cell as it was.", "In our tests the cohesive energies of 22 transition metals missed by 0.4 eV per atom on average, and a compound carries its elements' errors in proportion.", "The states at the Fermi level are averaged over about 0.1 eV.", "A label such as Sc1 counts that element's sites, in the structure's order.", "The formation energy is relative to hcp Sc (ferromagnetic in r²SCAN, unlike the real metal; the moments lower that metal by about 40 meV per Sc atom), fcc Pt and hcp Zn.", "Our list of phases has no other structure of this formula, so none was compared."], "structure": {"cell": {"a": 6.837, "b": 3.215, "c": 9.098, "beta": 93.1}, "sites": [["Sc", "2m", 0.2499, 0, 0.5472], ["Sc", "2m", 0.3323, 0, 0.1254], ["Pt", "2n", 0.4349, 0.5, 0.3507], ["Zn", "1b", 0, 0.5, 0], ["Zn", "2n", 0.0512, 0.5, 0.2959], ["Zn", "2n", 0.2915, 0.5, 0.8419]], "relaxed_in": "r²SCAN", "before_relaxation": {"source": "a guess, made by putting other elements into a known structure and scaling its cell", "space_group": "P2/m", "cell": {"a": 7.25, "b": 3.232, "c": 8.931, "beta": 94.12}, "sites": [["Sc", "2m", 0.2939, 0, 0.5584], ["Sc", "2m", 0.3265, 0, 0.1627], ["Pt", "2n", 0.4304, 0.5, 0.3671], ["Zn", "1b", 0, 0.5, 0], ["Zn", "2n", 0.0455, 0.5, 0.3339], ["Zn", "2n", 0.3294, 0.5, 0.8579]]}}, "values": {"formation_energy_eV_per_atom": -0.624, "energy_above_hull_meV_per_atom": 120, "cohesive_energy_eV_per_atom": 3.79, "band_gap_eV": 0.0, "states_at_fermi_level_per_eV_per_atom": 0.54, "unenhanced_sommerfeld_coefficient_mJ_per_K2_per_mol_of_atoms": 1.28, "density_g_per_cm3": 7.46, "volume_Å3_per_atom": 18.16, "magnetic_order": "none", "formation_energy_with_spin_orbit_eV_per_atom": -0.619, "band_gap_with_spin_orbit_eV": 0.0, "states_at_fermi_level_with_spin_orbit_per_eV_per_atom": 0.54, "dimensions_of_bonding": 3, "is_polar": false, "nearest_neighbours_Å": {"Zn–Zn": 2.52, "Pt–Zn": 2.63, "Sc–Pt": 2.67}, "neighbours": {"Sc1": "4 Pt (2 at 2.76 and 2 at 2.81 Å), 6 Zn (2 at 3.03, 2 at 3.05 and 2 at 3.13 Å) and 4 Sc (2 at 3.22, 1 at 3.48 and 1 at 3.57 Å)", "Sc2": "2 Pt at 2.67 Å (74° apart), 8 Zn at 2.96 to 3.04 Å and 3 Sc (2 at 3.22 and 1 at 3.32 Å)", "Pt": "2 Zn at 2.63 and 2.64 Å, 6 Sc (2 at 2.67, 2 at 2.76 and 2 at 2.81 Å) and 3 Pt (1 at 2.81 and 2 at 3.22 Å)", "Zn1": "6 Zn (2 at 2.52, 2 at 2.70 and 2 at 3.22 Å) and 4 Sc at 2.96 Å", "Zn2": "4 Zn (1 at 2.60, 1 at 2.70 and 2 at 3.22 Å), 1 Pt at 2.64 Å and 6 Sc (2 at 3.00, 2 at 3.03 and 2 at 3.05 Å)", "Zn3": "4 Zn (1 at 2.52, 1 at 2.60 and 2 at 3.22 Å), 1 Pt at 2.63 Å and 6 Sc (2 at 3.03, 2 at 3.04 and 2 at 3.13 Å)"}, "lowest_mixture_of_other_formulas": [{"formula": "ScZn2", "space_group": "P6/mmm", "share_of_atoms": 0.455, "formation_energy_eV_per_atom": -0.407, "structure_is_by_analogy": true}, {"formula": "ScPtZn", "space_group": "Cmcm", "share_of_atoms": 0.364, "formation_energy_eV_per_atom": -1.015, "structure_is_from": "the Materials Project"}, {"formula": "Sc3Pt2Zn", "space_group": "P-3m1", "share_of_atoms": 0.182, "formation_energy_eV_per_atom": -1.042, "structure_is_by_analogy": true}], "energy_above_that_mixture_meV_per_atom": 120}, "notes_on_the_results": {"notes": ["DFT reaches this structure both by itself and after a learned potential has taken the relaxation's first steps. No distortion of lower symmetry was looked for, except any that an order of spins or orbitals brings, so the crystal may be unstable against one.", "No lower state came from starting with parallel or opposed spins."]}, "run_times": {"relaxation_and_ground_state": ["The learned potential PET-MAD, first guess at the structure, which DFT may not use (11 atoms): 18 s on 4 vCPUs (AMD EPYC).", "r²SCAN single point, 4 runs (11 atoms): from 13 s (160 k-points, light settings) to 17 s (48 k-points, spin-polarised) on 4 vCPUs (AMD EPYC), summing to 60 s.", "r²SCAN single point, 9 runs: from 10 s (11 atoms, 160 k-points, spin-polarised, light settings) to 25 s (22 atoms, 100 k-points, spin-polarised, light settings) on 16 vCPUs (AMD EPYC), summing to 2.0 min.", "r²SCAN relaxation, 3 runs (11 atoms): from 6 s (72 k-points, 2 steps) to 15 s (192 k-points, 5 steps) on 16 vCPUs (AMD EPYC), summing to 33 s.", "r²SCAN single point with band energies (11 atoms, 216 k-points, bands at 310 k-points): 15 s on 16 vCPUs (AMD EPYC).", "r²SCAN single point with density of states (11 atoms, 108 k-points, 864-point k-mesh for the density of states): 13 s on 16 vCPUs (AMD EPYC).", "r²SCAN+SOC single point with density of states (11 atoms, 108 k-points, 864-point k-mesh for the density of states): 41 s on 16 vCPUs (AMD EPYC).", "Together these used 65 vCPU-minutes."]}}